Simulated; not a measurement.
{"formula": "Li3NpSb2Se6", "space_group": "C2/m", "property": "magnetic ordering temperature, exchange couplings and magnons", "method": {"name": "r²SCAN linear response, with a classical Monte Carlo", "program": "The DFT code and UppASD 6.0.2", "known_error": "Our tests had too few crystals with such spins to give its error."}, "notes": ["These values belong to the calculated collinear order, which may well not be the real one, and another order would have others.", "The spins are turned slightly, with all the electrons free to relax, and the energy is mapped on E = −Σ J e·e over pairs of unit vectors, so a positive J favours parallel spins.", "The response is on a k-mesh of 32 points, with 252 empty bands and a smearing of 0.05 eV.", "The Curie–Weiss temperature is much rougher than an ordering temperature, and can have the wrong sign where couplings compete.", "With the same couplings, quantum spins S would have mean-field and Curie–Weiss temperatures (S + 1)/S times as large as these classical ones.", "The remaining notes are on the crystal's structure and ground state.", "A partly filled 5f shell has several states in r²SCAN, and a calculation can end in one that is up to 0.1 eV per atom above the lowest, with another gap and another ranking of the magnetic orders.", "The ground state's moments on neptunium are the spins alone, without the orbital moments that spin–orbit coupling brings. The real moments on neptunium, and their order, may be quite different, or they may vanish.", "r²SCAN puts the filled 5f levels of neptunium too high and the empty ones too low, so the real gap may be much wider than r²SCAN's.", "With spin–orbit coupling a gap in r²SCAN is usually too narrow, so it needn't be nearer the real one than the gap without.", "r²SCAN can choose the wrong magnetic order, or give one to a crystal that really has none."], "caution": "Some of these results are doubtful; see the notes after them.", "structure": {"cell": {"a": 7.095, "b": 12.317, "c": 6.946, "beta": 109.52}, "sites": [["Li", "2a", 0, 0, 0], ["Li", "4g", 0, 0.3197, 0], ["Np", "2d", 0, 0.5, 0.5], ["Sb", "4h", 0, 0.1652, 0.5], ["Se", "4i", 0.2441, 0, 0.7583], ["Se", "8j", 0.2464, 0.1694, 0.2436]], "relaxed_in": "r²SCAN", "starting_structure": "a calculated one from the Alexandria database"}, "values": {"neel_temperature_K": null}, "ground_state": {"method": "r²SCAN", "program": "dft", "energy_above_hull_meV_per_atom": 16, "magnetic_order": "antiferromagnetic", "kind_of_order_is_decided_in_this_method": false}, "notes_on_the_results": {"notes": ["Because of the f moments of Np, none of the figures below is given as a value.", "In this calculation it is an insulator. Its spins are Np 4.00 μB, with what they induce around them. Spin–orbit coupling is left out, and the functional describes the f moments of Np badly, so what follows may be far from the truth.", "The chief couplings in meV, each with the first atom's number of such neighbours and how their spins lie: Np–Np +0.05 (2 at 6.95 Å, parallel), −0.40 (6 at 7.10 Å, 67% opposed), +0.03 (2 at 8.10 Å, opposed), +0.02 (4 at 9.07 Å, half opposed).", "All of one atom's couplings add up to: Np +0.91 meV. In such a sum each counts as positive where it favours this order. The model fades them out between 7 and 14 Å, and each sum is of the faded ones, though the chief couplings are given whole. Pairs that the crystal's symmetry relates have different couplings in this order, which no Heisenberg model on a rigid lattice would give. The couplings are therefore averaged, and then add up to: Np +0.86 meV. In the model, parallel spins lie 1.5 meV per spin above this order, with the structure held.", "Cooled in UppASD, the model ends in a spiral or canted state, 0.19 meV per spin below this order. That gain is 30.8% of the cooled state's energy. In that state the Np–Np pairs at 7.10 Å that are parallel in this order have a mean cosine of −0.50, and the Np–Np pairs at 7.10 Å that are opposed in this order have a mean cosine of −0.50. That is for the averaged couplings. With those that were calculated, a small turn lowers this order's energy markedly, so a canted state or another order may lie lower.", "In a classical Monte Carlo (UppASD) the cooled state orders at 2.0 K, against 4.8 K in mean field. That state isn't the collinear order that was calculated. Couplings from small turns may not hold so far from the calculated order, so they suggest only that turning some spins would lower it. The Curie–Weiss temperature is −8.5 K for these classical spins.", "In our tests this response put near neighbours' couplings up to about 4 meV too far in favour of the order that it started from. With couplings as weak as these, that can decide whether the order is stable, and raise its temperature and its magnons' energies and speeds.", "The remaining notes are on the crystal's structure and ground state.", "The ground state's band edges weren't searched for again with spin–orbit coupling, so its gap with that may be too wide.", "Its orders lie further apart than couplings of spins could put them, mostly by their fillings of the 5f orbitals, so the order is in doubt."]}, "run_times": {"this_property": ["r²SCAN single point (24 atoms, 32 k-points, spin-polarised, light settings): 6.0 min on 16 vCPUs (Intel Xeon).", "r²SCAN single point with exchange couplings (24 atoms, 32 k-points, spin-polarised): 14 min on 32 vCPUs (Intel Xeon).", "UppASD, classical Heisenberg Monte Carlo temperature scan with the model's ground state (2 spins and 36 couplings per cell, supercells of some thousands of spins): 57 s on 16 vCPUs (AMD EPYC).", "Together these used 9.1 vCPU-hours."]}}